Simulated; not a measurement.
{"formula": "K5AuP2", "space_group": "P6_3/mmc", "property": "point defect", "of": {"defect": "Au vacancy"}, "method": {"name": "HSE06 supercell at one k-point, with the atoms held where r²SCAN+rVV10 left them after a search in PBEsol, and corrected for its size", "program": "VASP 6.6.1, with our DFT code for the band gap and the permittivities, and pydefect 0.10.1 for the correction", "known_error": "This sort of defect wasn't checked systematically, but donors' levels deeper than 0.1 eV were 0.3 eV from measured ones on average, and anion vacancies' 0.5 eV; it binds localised holes less deeply than our study in r²SCAN, by up to 2 eV in the widest gaps."}, "notes": ["Charges from +3 to −1 were calculated, in a supercell of 48 atoms whose images lie 9.7 Å apart. There, at one mean-value k-point, away from Γ, VASP relaxed 14 defect structures with PBEsol, and then, with r²SCAN+rVV10, the best at each charge that the defect held. A relaxation stops, often at its first step in the second functional, once it is predicted to gain under 4 meV more in the first or 8 meV in the second, and that gain is counted. One that runs out of steps may have up to 50 meV left. The size correction (after Kumagai and Oba) uses a static permittivity of 7.5 to 19.8 by axis.", "VASP then ran HSE06 on six of the defect's structures and on the perfect cell, with the atoms held. Those are the states that were stable in r²SCAN or might become so, and the hybrid hasn't tested any other charge. The valence-band top is the perfect cell's highest level, moved by r²SCAN's step from its k-point to the true top, and the gap of 1.2 eV is HSE06's by our DFT code. These values leave out spin–orbit coupling, which hardly changes the ground state's gap."], "caution": "Some of these results are doubtful; see the notes after them.", "structure": {"cell": {"a": 5.597, "c": 18.645}, "sites": [["K", "2c", "1/3", "2/3", 0.25], ["K", "4e", 0, 0, 0.1466], ["K", "4f", "1/3", "2/3", 0.049], ["Au", "2d", "1/3", "2/3", 0.75], ["P", "4f", "1/3", "2/3", 0.6221]], "relaxed_in": "r²SCAN+rVV10", "starting_structure": "a measured one from the Crystallography Open Database"}, "values": {"stable_charges": null, "transition_levels": null}, "ground_state": {"method": "r²SCAN+rVV10", "program": "our DFT code", "energy_above_hull_meV_per_atom": 0, "magnetic_order": "none"}, "notes_on_the_results": {"notes": ["Its levels in HSE06 aren't settled, since not every run finished soundly.", "Counting from the valence-band top, the study from r²SCAN+rVV10's energies, in the same gap, has (+1/0) unsettled at 0.25 eV; (0/−1) at 0.63 eV. That study's energy at a charge of 0 isn't plain r²SCAN's, whose self-interaction tends to spread a carrier. The trapped hole's energy is taken from its orbital, as calculated in the same structure without that carrier.", "These further numbers aren't settled. By HSE06's own states, at +2, +1, 0 and −1, (+1/0) lies 0.47 eV above the valence-band top, and (0/−1) lies 0.50 eV above the valence-band top.", "The remaining notes are on the crystal's structure and ground state.", "At its size, the gap in r²SCAN+rVV10 is typically 20 to 40% too narrow, by our tests, and can be under half the real one."]}, "run_times": {"this_property": ["Our DFT code, r²SCAN single point, 2 runs (16 atoms): 14 s (32 k-points) and 22 s (98 k-points) on 4 vCPUs (AMD EPYC).", "Our DFT code, r²SCAN single point with band energies (16 atoms, 72 k-points, bands at 47 k-points): 10 s on 16 vCPUs (AMD EPYC).", "Our DFT code, r²SCAN single point with band energies (16 atoms, 72 k-points, bands at 8 k-points): 22 s on 4 vCPUs (AMD EPYC).", "Our DFT code, HSE06 single point with band energies (16 atoms, 50 k-points, bands at 1 k-point): 73 s on 32 vCPUs (AMD EPYC).", "Our DFT code, r²SCAN single point with band energies (16 atoms, 54 k-points, bands at 4 k-points): 12 s on 4 vCPUs (AMD EPYC).", "Our DFT code, r²SCAN DFPT Γ-point phonons, permittivity and Born charges with their ground state (16 atoms, 72 k-points, further k-points of its own for the field's response): 91 s on 16 vCPUs (AMD EPYC).", "Our DFT code, r²SCAN DFPT Γ-point phonons with their ground state (16 atoms, 243 k-points): 1.7 min on 16 vCPUs (AMD EPYC).", "pydefect, finite-size charge corrections, 24 runs: 2 to 4 s each on 4 vCPUs, summing to 62 s.", "Its runs, timed or not, include those on the perfect crystal, and the semilocal search for the defect's structures."]}}